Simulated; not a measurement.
{"formula": "Co2V2O7", "space_group": "P2_1/c", "property": "Bader charges", "method": {"name": "r²SCAN+U (U = 2.3 eV on Co and 1 eV on V), with Bader's analysis of the density", "program": "our DFT code", "known_error": "In our tests on over 100 crystals, our DFT code's and VASP's mean charges of an element differed by 0.01 e in the median, and by about 0.3 e at most, in perchlorates, where our DFT code's match a calculation with all the electrons."}, "notes": ["Sites are numbered by element in the order of the structure's list, and are given only where an element's atoms differ by 0.05 e or more.", "A Bader charge is not an oxidation state: in a salt it's usually smaller, and in an alloy it also counts how the atoms share the space.", "Our own script averages the atoms' charges, and gives any maximum of the density on a bond between two like atoms of a non-metal or metalloid to those atoms.", "The remaining notes are on the crystal's structure and ground state.", "In our tests on oxides, the gap in r²SCAN with a U missed measured ones by 0.5 eV on average, and was about as often too wide as too narrow.", "r²SCAN+U can choose the wrong magnetic order, or give one to a crystal that really has none."], "values": {"mean_charges_e": {"Co": 1.5, "V": 2.28, "O": -1.08}, "charges_of_unlike_sites_e": {"O1": -1.06, "O2": -1.11, "O3": -1.08, "O4": -1.07, "O5": -0.97, "O6": -1.16, "O7": -1.11}, "mean_basin_volumes_Å3": {"Co": 8.9, "V": 7.5, "O": 13.7}}, "structure": {"cell": {"a": 6.61, "b": 8.365, "c": 9.477, "beta": 100.61}, "sites": [["Co", "4e", 0.1462, 0.1215, 0.4636], ["Co", "4e", 0.3058, 0.1118, 0.1798], ["V", "4e", 0.194, 0.0195, 0.8136], ["V", "4e", 0.3612, 0.7418, 0.031], ["O", "4e", 0.0281, 0.0798, 0.2471], ["O", "4e", 0.1484, 0.6224, 0.9943], ["O", "4e", 0.1727, 0.1305, 0.9596], ["O", "4e", 0.2521, 0.1418, 0.6834], ["O", "4e", 0.3235, 0.6258, 0.6515], ["O", "4e", 0.3922, 0.6305, 0.3769], ["O", "4e", 0.4291, 0.1287, 0.3972]], "relaxed_in": "r²SCAN+U (U = 2.3 eV on Co and 1 eV on V)", "starting_structure": "a measured one from the Crystallography Open Database"}, "ground_state": {"method": "r²SCAN+U", "program": "our DFT code", "energy_above_hull_meV_per_atom": 0, "magnetic_order": "antiferromagnetic"}, "run_times": {"this_property": ["Our DFT code, r²SCAN+U single point with Bader charges (44 atoms, 72 k-points, spin-polarised): 3.1 min on 16 vCPUs (AMD EPYC)."]}}